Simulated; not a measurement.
{"formula": "Mg4Ir2Au", "space_group": "I4/mmm", "property": "Mössbauer parameters", "of": {"nucleus": "197Au"}, "method": {"name": "r²SCAN", "program": "dft", "known_error": "Those of linear gold(I) were 11 to 38% too small, and those of square-planar gold(III) up to 1.9 mm/s off, most of all where the measured one is near zero."}, "notes": ["Spin–orbit coupling is left out, which can move the gradients at and beside Ir and Au. In our tests it moved some heavy elements' by next to nothing, and Bi's in Bi₂Se₃ by over half.", "The line was fitted to shifts from −1.47 to +2.45 mm/s, so one outside that range may be further off."], "values": {"sites": {"Au": {"isomer_shift_mm_per_s": null, "quadrupole_splitting_mm_per_s": 4.32, "Vzz_1e21_V_per_m2": 40.7, "asymmetry": 0, "Vzz_axis": "along c"}}}, "structure": {"cell": {"a": 6.276, "c": 6.203}, "sites": [["Mg", "8f", 0.25, 0.25, 0.25], ["Ir", "4c", 0, 0.5, 0], ["Au", "2a", 0, 0, 0]], "relaxed_in": "r²SCAN", "starting_structure": "a calculated one from the Alexandria database"}, "ground_state": {"method": "r²SCAN", "program": "dft", "energy_above_hull_meV_per_atom": 60, "magnetic_order": "none"}, "notes_on_the_results": {"notes": ["The parameters are for atoms at rest. Velocities are for the γ ray of 77.3 keV. The splitting has the sign of eQVzz, for the ground level's tabulated quadrupole moment Q of +547 mb (Stone, IAEA, INDC(NDS)-0833, 2021).", "At Au the isomer shift comes out as +4.41 mm/s.", "By Löwdin's projections in the DFT code, Au's d orbitals hold 9.82 electrons, and dxy + dx²−y² − (dxz + dyz)/2 − dz² is −0.04, with z along the axis of Vzz. These counts move charge from anions to cations, so they compare only between sites with like neighbours, and to about 0.03 electron. A positive imbalance makes Vzz more positive, but uneven p orbitals, which aren't counted, often outweigh it.", "The isomer shift is against a source in Pt, from the density at the nucleus by a straight line that is fitted to the measured shifts of 12 sites. It misses those by nearly a fifth of their range, so the shift isn't given as a value."]}, "run_times": {"this_property": ["r²SCAN single point with electric field gradients (7 atoms, 15×15×15 k-mesh): 32 s on 4 vCPUs (Intel Xeon).", "r²SCAN single point with electric field gradients on a coarser k-mesh as a check (7 atoms, 1,536 k-points): 14 s on 4 vCPUs (AMD EPYC).", "r²SCAN single point (7 atoms, 9×9×9 k-mesh): 20 s on 4 vCPUs (Intel Xeon).", "Together these used 4.4 vCPU-minutes."]}}